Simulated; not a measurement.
{"formula": "CsMnCl3·2H2O", "space_group": "Pcca", "property": "magnetic ordering temperature, exchange couplings and magnons", "method": {"name": "r²SCAN+U (U = 1.7 eV on Mn) fit to collinear orders' energies, with a classical Monte Carlo", "program": "The DFT code and UppASD 6.0.2", "known_error": "On oxides and fluorides with a U it was mostly too low, and came within a quarter of the measured ordering temperature for 7 of 9 in our first test but only 1 of 11 in a second, where it gave 0.1 to 2 times the measured one, and it was far too high for a ferromagnetic iodide."}, "notes": ["These values belong to the calculated collinear order, which may well not be the real one, and another order would have others.", "The couplings are from the energies of collinear orders, with the relaxed crystal held. 14 runs were made, in cells of up to 88 atoms. The k-meshes have 8 to 18 points.", "The model leaves out anisotropy, which can hold a collinear order against a small gain.", "The Curie–Weiss temperature is much rougher than an ordering temperature, and can have the wrong sign where couplings compete.", "A coupling's neighbours are the number of such pairs that an atom of its first site has, on average.", "With the same couplings, quantum spins S would have mean-field and Curie–Weiss temperatures (S + 1)/S times as large as these classical ones.", "With a U the couplings and magnons may still be too strong. Classical spins order too low, which can hide that in the temperature.", "The remaining notes are on the crystal's structure and ground state.", "In our tests on five chlorides and bromides, the gap in r²SCAN with a U was up to 1.5 eV too narrow.", "r²SCAN+U can choose the wrong magnetic order, or give one to a crystal that really has none."], "caution": "Some of these results are doubtful; see the notes after them.", "values": {"neel_temperature_K": null, "mean_field_temperature_K": 33, "curie_weiss_temperature_K": -34, "model_keeps_the_order": false, "magnon_bandwidth_meV": null, "mean_spins_with_what_they_induce_μB": {"Mn": 5.0}, "chief_couplings": [{"pair": "Mn–Mn", "distance_Å": 4.55, "neighbours": 2, "spins": "opposed", "J_meV": -4.25}, {"pair": "Mn–Mn", "distance_Å": 5.76, "neighbours": 2, "spins": "opposed", "J_meV": -0.08}, {"pair": "Mn–Mn", "distance_Å": 7.31, "neighbours": 6, "spins": "parallel", "J_meV": -0.02}, {"pair": "Mn–Mn", "distance_Å": 8.24, "neighbours": 2, "spins": "opposed", "J_meV": -0.01}, {"pair": "Mn–Mn", "distance_Å": 8.97, "neighbours": 2, "spins": "opposed", "J_meV": -0.01}, {"pair": "Mn–Mn", "distance_Å": 9.05, "neighbours": 2, "spins": "parallel", "J_meV": -0.01}]}, "structure": {"cell": {"a": 9.053, "b": 7.314, "c": 11.481}, "sites": [["Cs", "4d", 0.25, 0, 0.1482], ["Mn", "4c", 0, 0.4711, 0.25], ["O", "8f", 0.0705, 0.312, 0.87], ["H", "8f", 0.0227, 0.3069, 0.9462], ["H", "8f", 0.1766, 0.3016, 0.8847], ["Cl", "4e", 0.25, 0.5, 0.1499], ["Cl", "8f", 0.0896, 0.2268, 0.3915]], "relaxed_in": "r²SCAN+U (U = 1.7 eV on Mn)", "starting_structure": "a measured one from the Crystallography Open Database"}, "ground_state": {"method": "r²SCAN+U", "program": "dft", "energy_above_hull_meV_per_atom": 0, "magnetic_order": "antiferromagnetic"}, "notes_on_the_results": {"notes": ["They are fitted to E = −Σ J e·e over pairs of unit vectors, so a positive J favours parallel spins. There are 7 couplings, out to 9.1 Å, which take in those of longer bonds. The fit has no separate term for one bond within that reach. The fit misses the energies by 0.00 meV per spin, where those energies span 8.7 meV per spin.", "All of one atom's couplings add up to: Mn +8.59 meV. In such a sum each counts as positive where it favours this order. In the model, parallel spins lie 8.7 meV per spin above this order, with the structure held.", "Cooled in UppASD, the model ends in another collinear order, 0.01 meV per spin below this order. That gain is 0.2% of the cooled state's energy. In that state the Mn–Mn pairs at 7.31 Å that are parallel in this order have a mean cosine of +0.33, and the Mn–Mn pairs at 8.24 Å that are opposed in this order have a mean cosine of +1.00.", "In a classical Monte Carlo (UppASD) the cooled state orders at 5.0 K, against 33 K in mean field. Since that state isn't the collinear order that was calculated, only the mean-field figure, which is nearly the same for both, is given as a value. Its couplings of over a twentieth of the strongest join the spins only into chains. The Monte Carlo's figure then rests on what little holds the order together, and on the shape of the sample that was simulated, so it isn't given as a value. Whether and where the real crystal orders would also depend on quantum fluctuations and on the anisotropy, which is left out."]}, "run_times": {"this_property": ["r²SCAN+U single point, 14 runs (spin-polarised): from 16 s (44 atoms, 18 k-points) to 44 s (88 atoms, 8 k-points) on 16 vCPUs (AMD EPYC), summing to 7.1 min.", "UppASD, classical Heisenberg Monte Carlo temperature scan with the model's ground state (4 spins and 32 couplings per cell, supercells of some thousands of spins): 38 s on 16 vCPUs (AMD EPYC).", "Together these used 2.1 vCPU-hours."]}}